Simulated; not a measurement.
{"formula": "Sr2Fe3O3Se2", "space_group": "Pbam", "property": "vacancy", "of": {"defect": "O vacancy", "site": ["O", "4g", 0.2329, 0.0824, 0], "charge": 0}, "method": {"name": "r²SCAN supercell, relaxed in a fixed cell", "program": "dft", "known_error": "In 25 pure metals the vacancy's energy was 0.3 eV from the measured one on average and up to 1.1 eV off, and O's in twelve oxides 0.8 eV and up to 1.9; no alloy or metallic compound was checked, and of magnetic compounds only two oxides, whose O vacancies were 0.3 and 0.9 eV too high."}, "notes": ["It is in an antiferromagnetic supercell of 120 atoms that repeats every 12.9 Å.", "In the compound the chemical potential of O is at most its element's, and wherever it is lower, the vacancy costs less by as much.", "Only the neutral defect was calculated, though in a crystal with a gap a charged one may cost less.", "An element's sites are numbered in the order in which the structure lists them.", "The remaining notes are on the crystal's structure and ground state.", "r²SCAN can choose the wrong magnetic order, or give one to a crystal that really has none.", "r²SCAN puts the magnetic metals Cr, Fe and Co too low in energy beside many of their compounds, so this crystal's energy above the hull may be too high."], "caution": "The crystal's structure or ground state is in some doubt; see the notes after the results.", "structure": {"cell": {"a": 7.81, "b": 10.266, "c": 3.947}, "sites": [["Sr", "4g", 0.0914, 0.3493, 0], ["Fe", "2a", 0, 0, 0], ["Fe", "4h", 0.2435, 0.5868, 0.5], ["O", "2d", 0, 0.5, 0.5], ["O", "4g", 0.2329, 0.0824, 0], ["Se", "4h", 0.0988, 0.8348, 0.5]], "relaxed_in": "r²SCAN", "starting_structure": "a calculated one from the Open Quantum Materials Database"}, "values": {"formation_energy_with_its_atom_put_in_its_element_eV": 5.09, "the_same_with_no_atom_moved_eV": 5.4, "element_as": "O₂ molecules", "change_of_net_moment_muB": 0.0}, "ground_state": {"method": "r²SCAN", "program": "dft", "energy_above_hull_meV_per_atom": 101, "magnetic_order": "antiferromagnetic"}, "notes_on_the_results": {"notes": ["Of the sites that DFT relaxed, the cheapest is O2.", "Relaxing moves the nearest atoms: 3 Fe by between 0.26 Å inwards and 0.06 Å outwards. The only distance that shortens by 0.4 Å or more, to under 3.6 Å, is Fe–Fe, from 2.94 to 2.53 Å.", "The crystal's gap in r²SCAN is 0.91 eV, and the vacancy leaves 2.0 electrons in it, about 0.2 eV above the valence band. Its empty levels lie down to about 0.1 eV under the conduction band.", "A learned potential (PET-OMat) gave DFT its first guesses, and found no other low minimum by pushing the atoms around this vacancy. Also relaxed: another O2, 0.06 eV higher (its largest move is Fe's 0.21 Å and its highest filled level lies about 0.3 eV above the valence band); O1, 0.08 eV higher (its largest move is O's 0.10 Å and its highest filled level lies about 0.2 eV above the valence band); another O1, 0.11 eV higher (its largest move is O's 0.10 Å and its highest filled level lies about 0.3 eV above the valence band).", "The remaining notes are on the crystal's structure and ground state.", "In its magnetic order, a distortion shifts atoms by up to 0.04 Å, which is averaged out in the structure that is given.", "Without a U, the gap in r²SCAN of a compound with moments on an open d shell can be several times too narrow."]}, "run_times": {"this_property": ["The learned potential PET-OMat, relaxations of a supercell with a vacancy (119 atoms, 4 defect positions): 88 s on 16 vCPUs (AMD EPYC).", "r²SCAN relaxation in a fixed cell, 5 runs (6 k-points, spin-polarised): from 3.3 min (120 atoms, 5 steps) to 14 min (119 atoms, 8 steps) on 16 vCPUs (Intel Xeon), summing to 40 min.", "r²SCAN single point, 10 runs (spin-polarised): from 27 s (40 atoms, 18 k-points) to 25 min (119 atoms, 3×3×3 k-mesh) on 16 vCPUs (Intel Xeon), summing to 1.8 h.", "Together these used 40 vCPU-hours.", "Its runs, timed or not, include those on the perfect crystal, but not any shared ones behind its element's energy."]}}